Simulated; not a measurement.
{"formula": "Ce5Sb3", "space_group": "P6_3/mcm", "property": "a calculation that gave no result", "of": {"calculation": "small strains"}, "method": {"name": "small strains, for the crystal as relaxed in r²SCAN+rVV10", "program": "The DFT code for the ground state"}, "notes": ["The remaining notes are on the crystal's structure and ground state.", "r²SCAN leaves the 4f electron of trivalent Ce at the Fermi level, which can make an insulator a metal. A partly filled 4f shell has several states in r²SCAN, and a calculation can end in one that is up to 0.1 eV per atom above the lowest.", "r²SCAN+rVV10 can give a metal moments that are too large, or that the real one lacks, and can choose the wrong order."], "structure": {"cell": {"a": 9.42, "c": 6.449}, "sites": [["Ce", "4d", "1/3", "2/3", 0], ["Ce", "6g", 0.2544, 0, 0.25], ["Sb", "6g", 0.6163, 0, 0.25]], "relaxed_in": "r²SCAN+rVV10", "starting_structure": "a calculated one from the Materials Project"}, "ground_state": {"method": "r²SCAN+rVV10", "program": "dft", "energy_above_hull_meV_per_atom": 33, "magnetic_order": "ferrimagnetic"}, "notes_on_the_results": {"notes": ["A strained cell's electrons did not reach self-consistency."]}, "run_times": {"this_calculation": ["r²SCAN+rVV10 relaxation in a fixed cell for the elastic constants, 2 runs (16 atoms, 704 k-points, spin-polarised, 3 steps): 18 to 24 min each on 16 vCPUs (AMD EPYC).", "r²SCAN+rVV10 relaxation in a fixed cell for the elastic constants, with its SCF unconverged, 4 runs (16 atoms, 704 k-points, spin-polarised): 28 to 38 min each on 32 vCPUs (AMD EPYC), summing to 2.3 h.", "Together these used 84 vCPU-hours."]}}